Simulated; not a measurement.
{"formula": "Ti3Ta2Al3", "space_group": "Immm", "property": "relaxed structure and formation energy", "method": {"name": "r²SCAN", "program": "dft", "known_error": "On alloys and other crystals with few anions or none in our tests, it missed measured formation enthalpies by 0.05 eV per atom and volumes by 1.5% on average. Its competing phases and elements may have used any of our builds. Put on one zero, their energies agreed within 0.13 meV per atom in nine of ten, but about one magnetic run in fifty ended in another state."}, "notes": ["A learned potential took the relaxation's first steps, and DFT finished it. No distortion of lower symmetry was looked for, except any that an order of spins or orbitals brings, so the crystal may be unstable against one.", "The values with spin–orbit coupling rest on a further run, with no atom moved and the spins started along c. All the others leave it out.", "The hull is built from a list of measured and predicted phases of these elements, in the same method. Most of those were relaxed by a learned potential and then loosely by DFT, which in a few left the potential's cell as it was.", "In our tests the cohesive energies of 22 transition metals missed by 0.4 eV per atom on average, and a compound carries its elements' errors in proportion.", "The states at the Fermi level are averaged over about 0.1 eV.", "A label such as Ti1 counts that element's sites, in the structure's order.", "The formation energy is relative to ω-Ti (lower in r²SCAN than its usual form), bcc Ta and fcc Al.", "Our list of phases has no other structure of this formula, so none was compared.", "r²SCAN can give a metal moments that are too large, or that the real one lacks, and can choose the wrong order."], "caution": "Some of these results are doubtful; see the notes after them.", "structure": {"cell": {"a": 3.948, "b": 4.041, "c": 16.694}, "sites": [["Ti", "2a", 0, 0, 0], ["Ti", "4j", 0.5, 0, 0.1193], ["Ta", "4i", 0, 0, 0.2461], ["Al", "2c", 0.5, 0.5, 0], ["Al", "4j", 0.5, 0, 0.3754]], "relaxed_in": "r²SCAN", "before_relaxation": {"source": "a calculated one from the Alexandria database", "space_group": "Immm", "cell": {"a": 3.921, "b": 4.077, "c": 16.78}, "sites": [["Ti", "2a", 0, 0, 0], ["Ti", "4j", 0.5, 0, 0.1192], ["Ta", "4i", 0, 0, 0.2459], ["Al", "2c", 0.5, 0.5, 0], ["Al", "4j", 0.5, 0, 0.3757]]}}, "values": {"formation_energy_eV_per_atom": -0.316, "energy_above_hull_meV_per_atom": 57, "cohesive_energy_eV_per_atom": 5.41, "band_gap_eV": 0.0, "states_at_fermi_level_per_eV_per_atom": 0.7, "unenhanced_sommerfeld_coefficient_mJ_per_K2_per_mol_of_atoms": 1.64, "density_g_per_cm3": 7.31, "volume_Å3_per_atom": 16.65, "magnetic_order": "antiferromagnetic", "kind_of_order_is_decided_in_this_method": false, "net_moment_μB_per_formula_unit": 0.0, "formation_energy_with_spin_orbit_eV_per_atom": -0.316, "band_gap_with_spin_orbit_eV": 0.0, "states_at_fermi_level_with_spin_orbit_per_eV_per_atom": 0.72, "dimensions_of_bonding": 3, "is_polar": false, "nearest_neighbours_Å": {"Ti–Ti": 2.8, "Ti–Al": 2.82, "Ta–Ta": 2.83}, "neighbours": {"Ti1": "4 Ti at 2.80 Å and 8 Al (4 at 2.82 and 4 at 2.90 Å) [cuboctahedron]", "Ti2": "2 Ti at 2.80 Å, 6 Al (4 at 2.83 and 2 at 2.84 Å) and 4 Ta (2 at 2.89 and 2 at 3.02 Å) [cuboctahedron]", "Ta": "4 Ta at 2.83 Å, 4 Al (2 at 2.86 and 2 at 2.93 Å) and 4 Ti (2 at 2.89 and 2 at 3.02 Å) [cuboctahedron]", "Al1": "8 Ti (4 at 2.82 and 4 at 2.84 Å) and 4 Al at 2.87 Å [cuboctahedron]", "Al2": "6 Ti (4 at 2.83 and 2 at 2.90 Å), 4 Ta (2 at 2.86 and 2 at 2.93 Å) and 2 Al at 2.87 Å [cuboctahedron]"}, "lowest_mixture_of_other_formulas": [{"formula": "TiTaAl", "space_group": "P6_3/mmc", "share_of_atoms": 0.75, "formation_energy_eV_per_atom": -0.349, "structure_is_by_analogy": true}, {"formula": "TiAl", "space_group": "P4/mmm", "share_of_atoms": 0.25, "formation_energy_eV_per_atom": -0.444, "structure_is_from": "the Materials Project"}], "energy_above_that_mixture_meV_per_atom": 57}, "notes_on_the_results": {"notes": ["The magnetic order is undecided, since the lowest states are too close to rank with confidence."]}, "run_times": {"relaxation_and_ground_state": ["The learned potential PET-MAD, first guess at the structure, which DFT may not use (8 atoms): 13 s on 4 vCPUs (Intel Xeon).", "r²SCAN single point, 8 runs (8 atoms): from 9 s (243 k-points, light settings) to 20 s (400 k-points, spin-polarised, light settings) on 4 vCPUs (AMD EPYC), summing to 2.0 min.", "r²SCAN single point, 8 runs (spin-polarised): from 11 s (8 atoms, 675 k-points) to 2.1 min (32 atoms, 100 k-points, light settings) on 16 vCPUs (AMD EPYC), summing to 4.2 min.", "r²SCAN relaxation, 3 runs (spin-polarised): from 19 s (8 atoms, 320 k-points, 7 steps) to 50 s (16 atoms, 400 k-points, 6 steps) on 16 vCPUs (AMD EPYC), summing to 89 s.", "r²SCAN single point with band energies (16 atoms, 400 k-points, bands at 239 k-points, spin-polarised): 51 s on 16 vCPUs (AMD EPYC).", "r²SCAN single point with density of states (16 atoms, 80 k-points, 640-point k-mesh for the density of states, spin-polarised): 30 s on 16 vCPUs (Intel Xeon).", "r²SCAN+SOC single point with density of states (16 atoms, 80 k-points, 640-point k-mesh for the density of states): 84 s on 16 vCPUs (AMD EPYC).", "Together these used 2.4 vCPU-hours."]}}